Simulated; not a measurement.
{"formula": "AuRu2O3F6", "space_group": "Cm", "property": "infrared spectrum", "method": {"name": "r²SCAN, from the harmonic vibrations at Γ and the Born charges, with those charges from Berry phases, and with the electronic permittivity in HSE06", "program": "dft", "known_error": "In our tests of r²SCAN on 200 measured infrared and Raman lines of 41 crystals, half of the frequencies were within 1.6% and nine in ten within 7%, soft ones worst, but no intensity was compared with a measurement; none of those tests was on a magnet."}, "notes": ["In our tests HSE06's electronic permittivity was 5% below the measured one in MnO, and 7 to 25% below PBEsol+U's in four oxides.", "By symmetry, the optical modes are 19A′ + 14A″, seen in both Raman and infrared spectra.", "Only a few kinds of bond are examined in naming a mode's motion, so it may also stretch others.", "The lines are at their harmonic, transverse frequencies, and a negative one is imaginary. Stability away from Γ wasn't calculated. Intensities are areas, averaged over directions and for a mole of the formula as it's written. A relative one has the largest as 100. Brackets give the direction of the field that is absorbed. Only the main shares of the kinetic energy are given.", "The values leave out spin–orbit coupling.", "The remaining notes are on the crystal's structure and ground state.", "The magnetic orders were compared without spin–orbit coupling, which is strong on Ru, and can change which is lowest.", "r²SCAN can choose the wrong magnetic order, or give one to a crystal that really has none."], "caution": "Some of these results are doubtful; see the notes after them.", "structure": {"cell": {"a": 9.005, "b": 5.48, "c": 7.48, "beta": 109.15}, "sites": [["Au", "2a", 0, 0, 0], ["Ru", "2a", 0.3281, 0, 0.6588], ["Ru", "2a", 0.5997, 0, 0.4031], ["O", "2a", 0.4209, 0, 0.473], ["O", "4b", 0.1919, 0.25, 0.5664], ["F", "2a", 0.2821, 0, 0.888], ["F", "2a", 0.7653, 0, 0.303], ["F", "4b", 0.4957, 0.2395, 0.7939], ["F", "4b", 0.4966, 0.2423, 0.205]], "relaxed_in": "r²SCAN", "starting_structure": "a calculated one from the Alexandria database"}, "values": {"infrared_active_lines": 33, "strongest_line_cm-1": null, "as_calculated_for_the_unstable_structure": {"strongest_line_cm-1": 752, "its_intensity_km_per_mol": 7655, "total_intensity_km_per_mol": 17319, "highest_polar_longitudinal_frequency_cm-1": 915, "lines": [{"frequency_cm-1": -32, "symmetry": "A″ (∥ b)", "relative_intensity": 0, "raman_active": true, "kinetic_energy": "F 52%, O 35%"}, {"frequency_cm-1": 65, "symmetry": "A″ (∥ b)", "relative_intensity": 0, "raman_active": true, "kinetic_energy": "F 74%, O 16%"}, {"frequency_cm-1": 65, "symmetry": "A′ (⊥ b)", "relative_intensity": 0, "raman_active": true, "kinetic_energy": "Au 40%, Ru 23%, F 21%"}, {"frequency_cm-1": 84, "symmetry": "A′ (⊥ b)", "relative_intensity": 0, "raman_active": true, "kinetic_energy": "F 48%, Au 38%"}, {"frequency_cm-1": 112, "symmetry": "A″ (∥ b)", "relative_intensity": 0, "raman_active": true, "kinetic_energy": "F 84%"}, {"frequency_cm-1": 147, "symmetry": "A″ (∥ b)", "relative_intensity": 0, "raman_active": true, "kinetic_energy": "F 76%"}, {"frequency_cm-1": 152, "symmetry": "A′ (⊥ b)", "relative_intensity": 0, "raman_active": true, "kinetic_energy": "F 71%"}, {"frequency_cm-1": 174, "symmetry": "A′ (⊥ b)", "relative_intensity": 0, "raman_active": true, "kinetic_energy": "F 54%, Au 25%"}, {"frequency_cm-1": 189, "symmetry": "A″ (∥ b)", "relative_intensity": 0, "raman_active": true, "kinetic_energy": "F 61%, O 15%"}, {"frequency_cm-1": 209, "symmetry": "A′ (⊥ b)", "relative_intensity": 0, "raman_active": true, "kinetic_energy": "F 86%"}, {"frequency_cm-1": 234, "symmetry": "A′ (⊥ b)", "relative_intensity": 0, "raman_active": true, "kinetic_energy": "F 77%, Ru 21%"}, {"frequency_cm-1": 250, "symmetry": "A″ (∥ b)", "relative_intensity": 0, "raman_active": true, "kinetic_energy": "F 79%"}, {"frequency_cm-1": 257, "symmetry": "A′ (⊥ b)", "relative_intensity": 0, "raman_active": true, "kinetic_energy": "F 76%"}, {"frequency_cm-1": 260, "symmetry": "A″ (∥ b)", "relative_intensity": 0, "raman_active": true, "kinetic_energy": "O 52%, F 45%"}, {"frequency_cm-1": 282, "symmetry": "A′ (⊥ b)", "relative_intensity": 1, "raman_active": true, "kinetic_energy": "F 46%, Ru 36%, O 17%"}, {"frequency_cm-1": 314, "symmetry": "A″ (∥ b)", "relative_intensity": 0, "raman_active": true, "kinetic_energy": "Ru 47%, O 33%, F 19%"}, {"frequency_cm-1": 315, "symmetry": "A″ (∥ b)", "relative_intensity": 2, "raman_active": true, "kinetic_energy": "F 56%, O 30%"}, {"frequency_cm-1": 317, "symmetry": "A′ (⊥ b)", "relative_intensity": 0, "raman_active": true, "kinetic_energy": "Ru 52%, F 32%"}, {"frequency_cm-1": 331, "symmetry": "A′ (⊥ b)", "relative_intensity": 0, "raman_active": true, "kinetic_energy": "O 76%"}, {"frequency_cm-1": 345, "symmetry": "A″ (∥ b)", "relative_intensity": 0, "raman_active": true, "kinetic_energy": "F 52%, O 29%, Ru 18%"}, {"frequency_cm-1": 364, "symmetry": "A′ (⊥ b)", "relative_intensity": 3, "raman_active": true, "kinetic_energy": "O 44%, F 33%, Ru 21%"}, {"frequency_cm-1": 374, "symmetry": "A″ (∥ b)", "relative_intensity": 8, "raman_active": true, "kinetic_energy": "O 48%, F 27%, Ru 24%"}, {"frequency_cm-1": 375, "symmetry": "A′ (⊥ b)", "relative_intensity": 2, "raman_active": true, "kinetic_energy": "O 62%, F 24%"}, {"frequency_cm-1": 399, "symmetry": "A′ (⊥ b)", "relative_intensity": 5, "raman_active": true, "kinetic_energy": "F 45%, O 29%, Ru 25%"}, {"frequency_cm-1": 434, "symmetry": "A″ (∥ b)", "relative_intensity": 0, "raman_active": true, "kinetic_energy": "F 62%, O 20%, Ru 18%", "motion": "stretches Ru–F"}, {"frequency_cm-1": 482, "symmetry": "A″ (∥ b)", "relative_intensity": 19, "raman_active": true, "kinetic_energy": "F 91%", "motion": "stretches Ru–F"}, {"frequency_cm-1": 495, "symmetry": "A′ (⊥ b)", "relative_intensity": 8, "raman_active": true, "kinetic_energy": "F 86%", "motion": "stretches Ru–F"}, {"frequency_cm-1": 527, "symmetry": "A′ (⊥ b)", "relative_intensity": 9, "raman_active": true, "kinetic_energy": "F 85%", "motion": "stretches Ru–F"}, {"frequency_cm-1": 585, "symmetry": "A′ (⊥ b)", "relative_intensity": 11, "raman_active": true, "kinetic_energy": "F 82%, Ru 18%", "motion": "stretches Ru–F"}, {"frequency_cm-1": 626, "symmetry": "A′ (⊥ b)", "relative_intensity": 3, "raman_active": true, "kinetic_energy": "F 81%, Ru 18%", "motion": "stretches Ru–F"}, {"frequency_cm-1": 732, "symmetry": "A′ (⊥ b)", "relative_intensity": 46, "raman_active": true, "kinetic_energy": "O 94%", "motion": "stretches Ru–O"}, {"frequency_cm-1": 752, "symmetry": "A″ (∥ b)", "relative_intensity": 100, "raman_active": true, "kinetic_energy": "O 93%", "motion": "stretches Ru–O"}, {"frequency_cm-1": 824, "symmetry": "A′ (⊥ b)", "relative_intensity": 4, "raman_active": true, "kinetic_energy": "O 96%", "motion": "stretches Ru–O"}]}}, "ground_state": {"method": "r²SCAN", "program": "dft", "energy_above_hull_meV_per_atom": 56, "magnetic_order": "ferrimagnetic"}, "notes_on_the_results": {"notes": ["For one entry of the Born tensor of the site O1, r²SCAN gives −5.59 e and HSE06 gives −8.01 e. So large a difference is rare in our runs, and either calculation's Born charges may be far off, as may any figure that rests on them.", "No line or strength counts as a value, since the structure is unstable.", "The Born charges, as means over directions and each element's atoms, are 2.57 for Au, 6.83 for Ru, −2.85 for O and −1.28 for F. A line's dipole needn't follow from the mean Born charges, since their principal values run from 0.79 to 3.67 for Au, from 3.69 to 9.96 for Ru, from −8.45 to −0.05 for O and from −3.58 to −0.24 for F.", "An imaginary frequency means that in r²SCAN the crystal would distort along that vibration. Moving the atoms along the vibration at 32i cm⁻¹ would lower the space group to P1.", "The remaining notes are on the crystal's structure and ground state.", "The crystal's relaxation began in space group C2/m with 12 atoms in the primitive cell, and didn't keep that symmetry.", "Without a U, the gap in r²SCAN of a compound with moments on an open d shell can be several times too narrow."]}, "run_times": {"this_property": ["r²SCAN finite-difference Γ-point phonons with their ground state, 2 runs (12 atoms, spin-polarised): 13 min (240 k-points) and 22 min (810 k-points) on 16 vCPUs.", "r²SCAN single point with Berry-phase polarisation, 43 runs (12 atoms, 245 k-points, spin-polarised): 12 to 71 s each on 16 vCPUs, summing to 23 min.", "HSE06 single point (12 atoms, 48 k-points, spin-polarised): 59 s on 16 vCPUs (Intel Xeon).", "HSE06 DFPT permittivity and Born charges with their ground state (12 atoms, 48 k-points, further k-points of its own for the field's response, spin-polarised): 7.0 min on 32 vCPUs (Intel Xeon).", "Together these used 20 vCPU-hours."]}}